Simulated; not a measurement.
{"step": "AlH(CH3)I* → Al(CH3)I* + H*", "face": "θ-CuAl₂(101)", "about": "Part of a network of reactions for the thermal atomic layer deposition of CuAl2 on itself. The slab was cut from the crystal at rev-vdW-DF2's lattice (a = 6.044, c = 4.870 Å), and is 6.3 Å thick, with its lowest 42% of atoms held and Al and Cu outermost. In rev-vdW-DF2 its surface energy is 20% above that of the lowest face that was tried, (001), at chemical potentials midway between those of the film's equilibria with its two neighbouring solids. In rev-vdW-DF2's tests of this slab with Cl, CO and an adatom, a finer k-mesh than the energies' moved an energy of adsorption by up to 0.03 eV (2.5%), a wider cell (where the site was the same) by 0.01 eV (1.1%), and more held layers by 0.11 eV (10.4%), where the percentages are of those energies' mean size. By rev-vdW-DF2's static energies this ending would take up more Al even at the film's Al-poor limit, so a lone fragment here binds to a face that would probably be partly covered. The film is taken to be this form of the crystal, though it may grow in another, or be amorphous.", "method": "Plane-wave PAW DFT in our DFT code. rev-vdW-DF2 made the structures and vibrations, from starts that learned potentials proposed, and r²SCAN+rVV10, optB88-vdW and RPBE are single points on those structures. optB88-vdW is close kin to rev-vdW-DF2, so their agreement shows little, and RPBE has no dispersion, so it binds large fragments too weakly. A star marks what is adsorbed. Each fragment is alone in its cell on a clean face, where a film that grows is crowded and rough. Energies are electronic, with no zero-point energy unless they say so. The slab is Al48Cu24, with its lowest 30 atoms held, in a cell of 1.41 nm² by 25 Å, with a dipole correction. Its k-mesh is 2×2 shifted for structures and 3×3 shifted for energies, which are extrapolated from a Gaussian smearing of 0.2 eV. Each energy had a search for lower electronic states. rev-vdW-DF2's also tested for a magnet, and the other methods have spin only where it found one. Wavenumbers are with the slab held still, so by the reduced mass the stretch of a bond to one of its atoms is too low, by up to about half where that atom is much the lighter. Reactants and products are each at their lowest found, and apart, from runs that aren't among those timed here. Free molecules and solids were relaxed in rev-vdW-DF2 too, in cells and meshes of their own, and each method has one cutoff for them and the slab. Atoms count as bonded within 1.22 times the sum of their covalent radii plus 0.1 Å, and hollows of different stacking aren't told apart.", "search": "The learned potential PET-MAD began 18 scans and 40 guesses with the bonds half made, and refined the lowest, which it also tried at 24 other places. Another learned potential climbed from 32 copies of the lowest tops. DFT tried 5 of the lowest paths, and a lower one may exist. Moves between sites and conformers are taken to be faster than the step. One calculator jumped between all these structures, which is the likely cause of any warning on its trajectory's energy.", "known_errors": ["Against 15 barriers of small molecules on Ru, Rh, Ir and NiAl, derived from measurements (three are those of functionals that match molecular beams, one of them RPBE), the mean absolute error was 0.41 eV (46% of the mean size) in rev-vdW-DF2, 0.50 (55%) in r²SCAN+rVV10, 0.35 (39%) in optB88-vdW and 0.16 (18%) in RPBE. On average rev-vdW-DF2 put the 7 from the gas 0.56 eV (77%) too low, the 5 splittings on the surface 0.29 eV (31%) too low and the 3 recombinations 0.28 eV (22%) too high. In rev-vdW-DF2, 29 differences between them of over 0.2 eV (0.87 on average) were 58% off, and 86% had the right sign. So rev-vdW-DF2 missed our pass mark (0.2 eV and 25%, with differences under 50% off and 85% right in sign). RPBE met it. Trends between faces are barely tested. No measured case had a halogen, a precursor or a large ligand, or was on Mo or a silicide.", "In all 26 whole reactions that were checked against tabulated enthalpies (of metal halides, carbonyls and RuO₄), all four methods put the way from the gaseous precursor to the film too far uphill, by a mean 1.6 to 1.9 eV a molecule (47% to 57% of the mean size). Their spread doesn't show this error, and how it's shared among the steps is unknown.", "A random 162 steps were searched again on PET-MAD alone, about three times as hard and from another seed. In rev-vdW-DF2 its top was over 0.1 eV lower (about 14% of a typical barrier) in 24, and that much higher in 11. Only 10 of the lower ones were converged saddles that lead to the products, and those were at most 0.5 eV lower.", "As a test of the program alone, VASP made r²SCAN+rVV10 single points on the same structures for 1099 steps of smaller fragments without spin. Its barriers differed from our DFT code's by a mean 0.004 eV (0.6% of their mean size), and by at most 0.03."], "outcome": "The top is a saddle that was converged on DFT's forces, with a negative curvature along its mode. DFT relaxations from its two sides gave the structures before and after it. Those could stop at 0.05 eV/Å, so either may be a shelf and no true minimum.", "top_above_the_reactants_eV": {"rev-vdW-DF2": 0.25, "r²SCAN+rVV10": 0.26, "optB88-vdW": 0.21, "RPBE": 0.22, "range": "0.05 eV, 21% of their mean size (0.05 eV without RPBE)"}, "top_above_the_free_molecule_eV": {"rev-vdW-DF2": -1.4, "r²SCAN+rVV10": -1.68, "optB88-vdW": -1.42, "RPBE": -0.68, "range": "1.00 eV, 77% of their mean size (0.28 eV without RPBE)", "signs": "agree"}, "reaction_energy_eV": {"rev-vdW-DF2": -0.09, "r²SCAN+rVV10": -0.15, "optB88-vdW": -0.08, "RPBE": -0.15, "range": "0.07 eV, 60% of their mean size (0.07 eV without RPBE)", "signs": "agree"}, "rates": {"about": "By transition-state theory, at kT/h over the highest in free energy of the top and the two sides, with no tunnelling, diffusion or count of equivalent paths. Where two fragments meet, a constant is per site, and is to be multiplied by both coverages. The adsorbate's atoms vibrate harmonically on a rigid slab, with imaginary modes and those under 50 cm⁻¹ raised to that, which understates the entropy of what is loosely bound.", "°C": [200, 300, 400], "forward": {"rev-vdW-DF2_zero_point_change_to_the_top_eV": -0.05, "rev-vdW-DF2_prefactor_over_the_top_at_300_°C_per_s": "1.8e+13", "log10_rate_constant_per_s": {"rev-vdW-DF2": [11.1, 11.6, 11.9], "r²SCAN+rVV10": [10.9, 11.4, 11.7], "optB88-vdW": [11.5, 11.9, 12.1], "RPBE": [11.4, 11.8, 12.0], "range": [0.6, 0.5, 0.4], "range_without_RPBE": [0.6, 0.5, 0.4]}}, "backward": {"rev-vdW-DF2_zero_point_change_to_the_top_eV": -0.03, "rev-vdW-DF2_prefactor_over_the_top_at_300_°C_per_s": "9.3e+12", "log10_rate_constant_per_s": {"rev-vdW-DF2": [9.7, 10.3, 10.7], "r²SCAN+rVV10": [8.8, 9.6, 10.1], "optB88-vdW": [10.2, 10.7, 11.1], "RPBE": [9.3, 9.9, 10.4], "range": [1.4, 1.1, 1.0], "range_without_RPBE": [1.4, 1.1, 1.0]}}, "from_the_gas": {"about": "Of an ideal gas that is trapped at every collision, and then either leaves or takes this step, on 15 sites a nm².", "collisions_per_site_and_s_at_10_Pa": [6200.0, 5600.0, 5200.0], "log10_chance_per_collision": {"rev-vdW-DF2": [0.0, 0.0, 0.0], "r²SCAN+rVV10": [0.0, 0.0, 0.0], "optB88-vdW": [0.0, 0.0, 0.0], "RPBE": [0.0, 0.0, -0.1], "range": [0.0, 0.0, 0.1], "range_without_RPBE": [0.0, 0.0, 0.0]}}}, "in_rev-vdW-DF2": {"apart": {"AlH(CH3)I*": "Al to 2 Al and 1 Cu; H to 1 Al; I to 1 Al and 1 Cu", "Al(CH3)I*": "Al to 1 Al and 1 Cu; I to 1 Al", "H*": "H to 1 Al and 1 Cu"}, "along_the_path": {"before": {"eV_against_the_top_on_the_structures_mesh": -0.13, "parting_Al1–H6_Å": 1.85, "bonded": "Al to 1 Al and 1 Cu; H to 1 Al; I to 1 Al"}, "top": {"eV_against_the_top_on_the_structures_mesh": 0.0, "parting_Al1–H6_Å": 2.7, "bonded": "Al to 1 Al and 1 Cu; H to 1 Al"}, "after": {"eV_against_the_top_on_the_structures_mesh": -0.34, "parting_Al1–H6_Å": 4.39, "bonded": "Al to 1 Al and 1 Cu; H to 1 Al and 1 Cu; I to 1 Al"}}, "at_the_top": {"bonds_to_the_slab_Å": {"Al1–Cu(s)": [2.33], "Al1–Al(s)": [3.0], "H6–Al(s)": [1.63]}, "own_bonds_Å": {"Al1–C2": 1.96, "C2–H3": 1.1, "C2–H4": 1.1, "C2–H5": 1.1, "Al1–I7": 2.6}, "bader_charge_e": -0.19, "bader_charges_e": {"Al1": 1.89, "C2": -0.73, "H3": 0.02, "H4": 0.0, "H5": 0.01, "H6": -0.69, "I7": -0.7}, "work_function_eV": {"clean": 4.6, "with_it": 4.66}, "d_band_centre_of_the_bonded_atoms_when_clean_eV": -3.3, "largest_move_of_a_slab_atom_Å": 0.11, "wavenumbers_cm-1": "191i 17 22 45 59 75 107 192 202 289 396 623 633 661 1166 1391 1392 1658 2929 3009 3020", "structure_Å": "Al1 0.00 0.00 1.92; C2 1.05 0.78 3.37; H3 1.49 0.00 4.00; H4 1.87 1.41 2.97; H5 0.41 1.41 4.00; H6 1.83 -1.94 1.47; I7 -1.80 -1.70 2.71; Cu(s) -0.09 0.20 -0.41; Al(s) 1.52 -1.61 -0.10"}}, "notes": ["No barrier was sought between the gas and its adsorbed state."], "run_times": ["a search for a fragment's poses with the learned potential PET-MAD (79 atoms): 381 s on 16 vCPUs (AMD EPYC).", "a search for a step's saddles with the learned potential PET-MAD (79 atoms): 699 s on 16 vCPUs (Intel Xeon).", "rev-vdW-DF2 search for a saddle and its ends in our DFT code, with the learned potential PET-MAD choosing the steps, 2 runs (79 atoms): 501 to 992 s each on 16 vCPUs (AMD EPYC, Intel Xeon).", "rev-vdW-DF2 relaxation of a slab in our DFT code (72 atoms): 53 s on 16 vCPUs (Intel Xeon).", "rev-vdW-DF2 single point on a slab in our DFT code, with a search for lower electronic states, 3 runs (72 to 79 atoms): 18 to 314 s each on 16 vCPUs (AMD EPYC, Intel Xeon).", "r²SCAN+rVV10 single point on a slab in our DFT code, with a search for lower electronic states, 2 runs (72 to 79 atoms): 322 to 390 s each on 16 vCPUs (Intel Xeon).", "optB88-vdW single point on a slab in our DFT code, with a search for lower electronic states, 2 runs (72 to 79 atoms): 32 to 48 s each on 16 vCPUs (AMD EPYC, Intel Xeon).", "RPBE single point on a slab in our DFT code, with a search for lower electronic states, 2 runs (72 to 79 atoms): 27 to 49 s each on 16 vCPUs (AMD EPYC, Intel Xeon).", "searches for saddles and their ends with a learned potential, and not DFT (79 atoms): 14 s on one shared H100.", "rev-vdW-DF2 force constants of an adsorbate by finite differences in our DFT code, 2 runs (79 atoms): 240 to 696 s each on 16 vCPUs (AMD EPYC, Intel Xeon)."]}